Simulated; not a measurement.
{"step": "Al(CH3CH(CH2)CH3)3* + NiCl2* → Al(CH3CH(CH2)CH3)3Cl* + NiCl*", "abbreviations": {"CH3CH(CH2)CH3": "isobutyl, C4H9"}, "face": "NiAl(110)", "about": "Part of a network of reactions for the thermal atomic layer deposition of NiAl on itself. The slab was cut from the crystal at rev-vdW-DF2's lattice (a = 2.881 Å), and is 6.2 Å thick, with its lowest 50% of atoms held and Al and Ni outermost. In rev-vdW-DF2 it had the lowest surface energy of 8 endings of 5 low-index faces that aren't polar, each in its smallest cell, at chemical potentials midway between those of the film's equilibria with its two neighbouring solids. In rev-vdW-DF2's tests of this slab with Cl, CO and an adatom, a finer k-mesh than the energies' moved an energy of adsorption by up to 0.02 eV (1.2%), a wider cell (where the site was the same) by 0.01 eV (1.1%), and more held layers by 0.04 eV (2.9%), where the percentages are of those energies' mean size.", "method": "Plane-wave PAW DFT in our DFT code. rev-vdW-DF2 made the structures and vibrations, from starts that learned potentials proposed, and r²SCAN+rVV10, optB88-vdW and RPBE are single points on those structures. optB88-vdW is close kin to rev-vdW-DF2, so their agreement shows little, and RPBE has no dispersion, so it binds large fragments too weakly. A star marks what is adsorbed. Each fragment is alone in its cell on a clean face, where a film that grows is crowded and rough. Energies are electronic, with no zero-point energy unless they say so. The slab is Al56Ni56, with its lowest 56 atoms held, in a cell of 1.64 nm² by 27.5 Å, with a dipole correction. Its k-mesh is 2×2 shifted for structures and 3×3 for energies, which are extrapolated from a Gaussian smearing of 0.2 eV. Each energy had a search for lower electronic states. rev-vdW-DF2's also tested for a magnet, and the other methods have spin only where it found one. Wavenumbers are with the slab held still, so by the reduced mass the stretch of a bond to one of its atoms is too low, by up to about half where that atom is much the lighter. Reactants and products are each at their lowest found, and apart, from runs that aren't among those timed here. For a metal complex that any cycle doses, a whole silane, H2, O2, O3 and N2O, that is only among the forms in which it lands from the gas. Atoms count as bonded within 1.22 times the sum of their covalent radii plus 0.1 Å, and hollows of different stacking aren't told apart.", "search": "The learned potential PET-MAD began 36 scans and 80 guesses with the bonds half made, and refined the lowest, which it also tried at 24 other places. Another learned potential climbed from 32 copies of the lowest tops. DFT tried 1 of the lowest paths, and a lower one may exist. Moves between sites and conformers are taken to be faster than the step. One calculator jumped between all these structures, which is the likely cause of any warning on its trajectory's energy.", "known_errors": ["Against 15 barriers of small molecules on Ru, Rh, Ir and NiAl, derived from measurements (three are those of functionals that match molecular beams, one of them RPBE), the mean absolute error was 0.41 eV (46% of the mean size) in rev-vdW-DF2, 0.50 (55%) in r²SCAN+rVV10, 0.35 (39%) in optB88-vdW and 0.16 (18%) in RPBE. On average rev-vdW-DF2 put the 7 from the gas 0.56 eV (77%) too low, the 5 splittings on the surface 0.29 eV (31%) too low and the 3 recombinations 0.28 eV (22%) too high. In rev-vdW-DF2, 29 differences between them of over 0.2 eV (0.87 on average) were 58% off, and 86% had the right sign. So rev-vdW-DF2 missed our pass mark (0.2 eV and 25%, with differences under 50% off and 85% right in sign). RPBE met it. Trends between faces are barely tested. No measured case had a halogen, a precursor or a large ligand, or was on Mo or a silicide.", "In all 26 whole reactions that were checked against tabulated enthalpies (of metal halides, carbonyls and RuO₄), all four methods put the way from the gaseous precursor to the film too far uphill, by a mean 1.6 to 1.9 eV a molecule (47% to 57% of the mean size). Their spread doesn't show this error, and how it's shared among the steps is unknown.", "A random 162 steps were searched again on PET-MAD alone, about three times as hard and from another seed. In rev-vdW-DF2 its top was over 0.1 eV lower (about 14% of a typical barrier) in 24, and that much higher in 11. Only 10 of the lower ones were converged saddles that lead to the products, and those were at most 0.5 eV lower.", "As a test of the program alone, VASP made r²SCAN+rVV10 single points on the same structures for 1099 steps of smaller fragments without spin. Its barriers differed from our DFT code's by a mean 0.004 eV (0.6% of their mean size), and by at most 0.03."], "outcome": "The top is a saddle that was converged on DFT's forces, with a negative curvature along its mode. DFT relaxations from its two sides gave the structures before and after it. Those could stop at 0.05 eV/Å, so either may be a shelf and no true minimum. It's the highest point of a path of several stages, not all of which DFT followed.", "top_above_the_reactants_eV": {"rev-vdW-DF2": 0.75, "r²SCAN+rVV10": 0.75, "optB88-vdW": 0.59, "RPBE": 0.65, "range": "0.16 eV, 23% of their mean size (0.16 eV without RPBE)"}, "reaction_energy_eV": {"rev-vdW-DF2": 0.2, "r²SCAN+rVV10": 0.32, "optB88-vdW": 0.05, "RPBE": 0.18, "range": "0.27 eV, 144% of their mean size (0.27 eV without RPBE)", "signs": "agree"}, "rates": {"about": "By transition-state theory, at kT/h over the highest in free energy of the top and the two sides, with no tunnelling, diffusion or count of equivalent paths. Where two fragments meet, a constant is per site, and is to be multiplied by both coverages. The adsorbate's atoms vibrate harmonically on a rigid slab, with imaginary modes and those under 50 cm⁻¹ raised to that, which understates the entropy of what is loosely bound.", "°C": [200, 300, 400], "forward": {"rev-vdW-DF2_zero_point_change_to_the_top_eV": 0.0, "rev-vdW-DF2_prefactor_over_the_top_at_300_°C_per_s": "7.1e+12", "log10_rate_constant_per_s": {"rev-vdW-DF2": [4.8, 6.2, 7.2], "r²SCAN+rVV10": [4.8, 6.2, 7.2], "optB88-vdW": [6.6, 7.7, 8.4], "RPBE": [5.9, 7.1, 8.0], "range": [1.8, 1.5, 1.2], "range_without_RPBE": [1.8, 1.5, 1.2]}}, "backward": {"rev-vdW-DF2_zero_point_change_to_the_top_eV": -0.03, "rev-vdW-DF2_prefactor_over_the_top_at_300_°C_per_s": "1.9e+13", "log10_rate_constant_per_s": {"rev-vdW-DF2": [7.7, 8.7, 9.4], "r²SCAN+rVV10": [8.9, 9.7, 10.3], "optB88-vdW": [7.8, 8.8, 9.5], "RPBE": [8.6, 9.4, 10.0], "range": [1.2, 1.0, 0.9], "range_without_RPBE": [1.2, 1.0, 0.9]}}}, "in_rev-vdW-DF2": {"apart": {"Al(CH3CH(CH2)CH3)3*": "Al to 2 Al and 2 Ni; C to 1 Al", "NiCl2*": "Ni to 2 Al and 2 Ni; Cl to 1 Al (×2)", "Al(CH3CH(CH2)CH3)3Cl*": "C to 1 Al; Cl to 1 Al", "NiCl*": "Ni to 2 Al and 2 Ni; Cl to 1 Al"}, "along_the_path": {"before": {"eV_against_the_top_on_the_structures_mesh": -0.51, "parting_Ni41–Cl42_Å": 2.14, "forming_Al1–Cl42_Å": 4.27, "bonded": "Al to 1 Ni; Ni to 2 Al and 2 Ni; Cl to 1 Ni (×2)"}, "top": {"eV_against_the_top_on_the_structures_mesh": 0.0, "parting_Ni41–Cl42_Å": 3.11, "forming_Al1–Cl42_Å": 3.32, "bonded": "Ni to 2 Al and 2 Ni; Cl to 1 Al and 1 Ni; Cl to 1 Ni"}, "after": {"eV_against_the_top_on_the_structures_mesh": -0.06, "parting_Ni41–Cl42_Å": 3.35, "forming_Al1–Cl42_Å": 2.63, "bonded": "Ni to 2 Al and 2 Ni; Cl to 1 Al and 1 Ni; Cl to 1 Ni"}}, "at_the_top": {"bonds_to_the_slab_Å": {"Ni41–Al(s)": [2.28, 2.31], "Ni41–Ni(s)": [2.55, 2.6], "Cl42–Al(s)": [2.3], "Cl42–Ni(s)": [2.45], "Cl43–Ni(s)": [2.42]}, "own_bonds_Å": {"Al1–C2": 1.99, "C2–C5": 1.54, "C5–C7": 1.53, "C5–C11": 1.53, "Al1–C15": 1.99, "C15–C18": 1.54, "C18–C20": 1.53, "C18–C24": 1.53, "Al1–C28": 1.98, "C28–C31": 1.55, "C31–C33": 1.53, "C31–C37": 1.53, "Ni41–Cl43": 2.15}, "bader_charge_e": -1.78, "bader_charges_e": {"Al1": 2.21, "C2": -0.68, "C5": 0.09, "C7": 0.02, "C11": 0.02, "C15": -0.67, "C18": 0.08, "C20": 0.02, "C24": 0.02, "C28": -0.69, "C31": 0.08, "C33": 0.02, "C37": 0.02, "Ni41": -0.47, "Cl42": -0.73, "Cl43": -0.51}, "work_function_eV": {"clean": 4.87, "with_it": 4.7}, "d_band_centre_of_the_bonded_atoms_when_clean_eV": -1.54, "largest_move_of_a_slab_atom_Å": 0.22, "wavenumbers_cm-1": "9i 25 32 38 40 45 50 54 57 59 65 73 76 82 92 100 121 127 128 135 164 184 190 194 222 238 242 246 250 255 274 290 304 321 341 347 364 376 389 407 416 423 547 572 612 642 664 698 796 798 810 894 895 906 925 927 929 935 937 940 983 989 997 1021 1045 1057 1134 1135 1142 1145 1157 1162 1179 1183 1192 1287 1295 1298 1299 1302 1306 1317 1341 1344 1354 1358 1362 1365 1375 1388 1399 1424 1424 1430 1434 1436 1439 1444 1445 1447 1451 1451 2727 2806 2814 2859 2880 2886 2892 2894 2905 2909 2909 2913 2914 2923 2939 2965 2972 2973 2973 2978 2981 2985 2986 2997 2998 3006 3019", "structure_Å": "Al1 0.00 0.00 3.85; C2 -0.54 -1.91 3.72; H3 -1.63 -1.89 3.91; H4 -0.48 -2.17 2.63; C5 0.07 -3.08 4.51; H6 0.04 -2.84 5.59; C7 -0.73 -4.37 4.30; H8 -0.32 -5.21 4.87; H9 -1.78 -4.24 4.60; H10 -0.73 -4.65 3.23; C11 1.54 -3.33 4.15; H12 1.96 -4.19 4.69; H13 2.18 -2.46 4.33; H14 1.59 -3.58 3.05; C15 -1.42 1.29 3.29; H16 -0.97 2.04 2.61; H17 -2.17 0.74 2.69; C18 -2.12 2.01 4.45; H19 -1.36 2.56 5.05; C20 -3.13 3.05 3.94; H21 -3.93 2.56 3.35; H22 -3.62 3.59 4.77; H23 -2.64 3.79 3.29; C24 -2.81 1.01 5.39; H25 -3.55 0.41 4.83; H26 -2.09 0.31 5.84; H27 -3.33 1.52 6.21; C28 1.68 0.75 4.60; H29 2.42 -0.07 4.67; H30 1.52 1.08 5.64; C31 2.28 1.92 3.78; H32 2.07 1.77 2.70; C33 3.80 1.99 3.93; H34 4.22 2.82 3.34; H35 4.08 2.15 4.98; H36 4.28 1.06 3.59; C37 1.64 3.26 4.16; H38 0.55 3.26 4.01; H39 2.06 4.08 3.54; H40 1.84 3.50 5.21; Ni41 3.01 -4.03 1.56; Cl42 2.42 -0.99 1.80; Cl43 4.22 -5.58 2.44; Al(s) 4.33 -3.16 -0.12; Al(s) 1.73 -4.94 -0.09; Ni(s) 4.22 -5.73 0.02; Ni(s) 1.87 -2.44 -0.08; Al(s) 1.80 0.24 -0.04"}}, "notes": ["Whatever has over nine atoms other than H is in a wider cell than the rest. Each energy is taken against its own cell's clean slab."], "run_times": ["a search for a fragment's poses with the learned potential PET-MAD (152 atoms): 2,747 s on 16 vCPUs (AMD EPYC).", "a search for a step's saddles with the learned potential PET-MAD (155 atoms): 6,610 s on 16 vCPUs (AMD EPYC).", "rev-vdW-DF2 search for a saddle and its ends in our DFT code, with the learned potential PET-MAD choosing the steps (155 atoms): 7,687 s on 16 vCPUs (Intel Xeon).", "rev-vdW-DF2 relaxation of a slab in our DFT code (112 atoms): 39 s on 16 vCPUs (AMD EPYC).", "rev-vdW-DF2 single point on a slab in our DFT code, with a search for lower electronic states, 3 runs (112 to 155 atoms): 33 to 493 s each on 16 vCPUs (AMD EPYC).", "r²SCAN+rVV10 single point on a slab in our DFT code, with a search for lower electronic states, 2 runs (112 to 155 atoms): 213 to 476 s each on 16 vCPUs (AMD EPYC).", "optB88-vdW single point on a slab in our DFT code, with a search for lower electronic states, 2 runs (112 to 155 atoms): 73 to 137 s each on 16 vCPUs (AMD EPYC).", "RPBE single point on a slab in our DFT code, with a search for lower electronic states, 2 runs (112 to 155 atoms): 48 to 130 s each on 16 vCPUs (AMD EPYC, Intel Xeon).", "searches for saddles and their ends with a learned potential, and not DFT (155 atoms): 37 s on one shared H100.", "rev-vdW-DF2 force constants of an adsorbate by finite differences in our DFT code, 8 runs (155 atoms): 848 to 3,792 s each on 16 vCPUs (AMD EPYC, Intel Xeon)."]}